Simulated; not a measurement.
{"formula": "ZnGa6Al12", "space_group": "R-3", "property": "plasma frequency and Fermi velocity", "method": {"name": "r²SCAN", "program": "The DFT code and BoltzTraP2 26.3.1", "known_error": "In our tests on 28 metals, its plasma frequencies missed the measured ones by 13% in the median and were mostly too high, most of all in the magnets Fe and FeSn, at 1.7 and 2.6 times the measured."}, "notes": ["BoltzTraP2 interpolated the bands from 6702 irreducible k-points. The sums over the Fermi surface are at 300 K, without spin–orbit coupling. The plasma frequency is Drude's, unscreened. All electrons are taken to have one mean free path λ, which isn't calculated. Correlations that make electrons heavier are left out."], "structure": {"cell": {"a": 13.511, "c": 6.252}, "sites": [["Zn", "3a", 0, 0, 0], ["Ga", "18f", 0.0249, 0.4125, 0.0688], ["Al", "18f", 0.0414, 0.8988, 0.3298], ["Al", "18f", 0.0724, 0.8404, 0.9158]], "relaxed_in": "r²SCAN", "starting_structure": "a calculated one from the Alexandria database"}, "values": {"plasma_frequency_eV": 6.55, "rms_fermi_velocity_1e5_m_per_s": 8.72, "resistivity_times_mean_free_path_1e-16_ohm_m2": 11.0, "lowest_plasma_frequency_eV": 6.32, "highest_plasma_frequency_eV": 6.66, "resistivity_times_mean_free_path_along_best_axis_1e-16_ohm_m2": 10.7, "resistivity_times_mean_free_path_along_worst_axis_1e-16_ohm_m2": 11.7}, "ground_state": {"method": "r²SCAN", "program": "dft", "energy_above_hull_meV_per_atom": 116, "magnetic_order": "none"}, "notes_on_the_results": {"notes": ["The plasma frequency is 6.66 eV in the ab plane and 6.32 along c, with a root mean square of 6.55. On their own k-mesh, these sums have 0.37 states per eV and atom at the Fermi level.", "The resistivity times λ is 10.7 × 10⁻¹⁶ Ω m² in the ab plane and 11.7 along c, with a harmonic mean of 11.0."]}, "run_times": {"this_property": ["r²SCAN single point with band energies, 16 runs (19 atoms, 135 k-points): from 10 s (bands at 50 k-points) to 58 s (bands at 1,156 k-points) on 16 vCPUs (AMD EPYC), summing to 8.8 min.", "BoltzTraP2, band interpolation and Boltzmann transport, 5 runs (19 atoms): from 9 s (8 bands, 50 irreducible k-points) to 50 s (9 bands, 2,312 irreducible k-points) on 4 vCPUs (AMD EPYC), summing to 1.8 min.", "BoltzTraP2, band interpolation and Boltzmann transport (19 atoms, 9 bands, 6,702 irreducible k-points): 2.2 min on 32 vCPUs (AMD EPYC).", "Together these used 3.7 vCPU-hours."]}}